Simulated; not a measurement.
{"material": "amorphous Ca₀.₉B₀.₁O₁.₀₅ on GaN", "family": "amorphous insulators on GaN and silicon carbide", "design": {"channel": "GaN", "host": "Ca", "guest": "B", "share": 0.1, "nitrogen": 0}, "what": "one periodic stack of amorphous Ca₀.₉B₀.₁O₁.₀₅ and GaN(0001), with two interfaces", "formula": "Ca53Ga120B6H18N120O71", "method": "Quenched from the melt with the learned potential PET-MAD, and partly relaxed in r²SCAN with the channel's inner planes held. The barriers use this stack's line-up, HSE06 edges for the channel, and dielectric-dependent PBE0 edges for the vibrating glass. The channel is two mirrored halves, whose backs are capped with hydrogen and face each other across a gap.", "check_against_measurements": {"summary": "Barriers for holes were compared with 18 photoemission values from three groups, mostly of simple oxides on GaN. A change of insulator within one group's values was 0.63 eV off, against 1.03 eV for predicting no change, but among the metal oxides alone it was hardly better than predicting no change. Barriers for electrons failed the same check (1.6 eV off, no better than no change), and oxynitrides, the interface's own dipole and the other properties are unchecked.", "properties": {"barrier for holes": {"bar": "missed, with an error in a change of 0.63 eV, where 0.5 was allowed and predicting no change gives 1.03", "least_change_taken_as_resolved": "0.65 eV"}}, "failed": {"barrier for electrons": "an error in a change of 1.63 eV, against a bar of 0.50 and 1.60 for predicting no change"}}, "known_limit": "Against 12 measured cases on GaN and SiC, ten of this method's conduction edges were within about 0.8 eV, as often high as low. MgO's was about 3 eV too low, and that of an oxide of Al and Ti 1.5 eV too high. So a change in the barrier for electrons between insulators was no better than predicting none.", "caveats": ["By our own rule, a cell is partly crystallised if its cations' strongest Bragg peak is over half a perfect crystal's. Glassy ones have 0.15 to 0.4 of it, and some lie between.", "The hybrid's gaps of these glasses can miss those of real films by about 2 eV either way. Silica's is 9.9 eV against a measured 8.9 (Afanas'ev and Stesmans, 2000), and MgO's barriers on GaN are 2.3 eV for holes and 0.1 for electrons, against a measured 1.2 and 2.8 (Supardan and colleagues, 2019)."], "quench_ps": 13.8, "partly_crystallised": false, "strongest_bragg_peak_of_the_cations": 0.181, "barriers_ev": {"electrons": 0.861, "holes": 1.181}, "r2scan_gap_at_one_k_point_ev": 1.953, "largest_force_left_ev_angstrom": 0.106, "structure_from_learned_potential": {"lattice_angstrom": [[9.567, 5.524, 0.0], [-9.567, 5.524, 0.0], [0.0, 0.0, 54.471]], "sites_fractional": [["Ga", 0.0056, 0.5044, 0.5176], ["Ga", 0.1694, 0.8385, 0.5185], ["Ga", 0.9926, 0.0002, 0.5165], ["Ga", 0.1785, 0.3299, 0.5161], ["Ga", 0.329, 0.6643, 0.5166], ["Ga", 0.3381, 0.1609, 0.5163], ["Ga", 0.5017, 0.5019, 0.505], ["Ga", 0.6657, 0.8274, 0.5159], ["Ga", 0.5115, 0.9954, 0.517], ["Ga", 0.6653, 0.3412, 0.5169], ["Ga", 0.8358, 0.6636, 0.5082], ["Ga", 0.8415, 0.1821, 0.5181], ["N", 0.1663, 0.6717, 0.5042], ["N", 0.3406, 0.9963, 0.5045], ["N", 0.1678, 0.1584, 0.5038], ["N", 0.3341, 0.5014, 0.5023], ["N", 0.4993, 0.825, 0.5032], ["N", 0.4978, 0.3318, 0.5022], ["N", 0.6714, 0.6666, 0.5008], ["N", 0.8282, 0.0045, 0.5044], ["N", 0.6702, 0.1749, 0.5051], ["N", 0.8371, 0.4976, 0.5028], ["N", 0.0003, 0.8355, 0.504], ["N", 0.0126, 0.34, 0.5046], ["Ga", 0.1661, 0.6677, 0.4685], ["Ga", 0.3345, 0.9985, 0.4686], ["Ga", 0.167, 0.1656, 0.4681], ["Ga", 0.3294, 0.5003, 0.4664], ["Ga", 0.4993, 0.8322, 0.4679], ["Ga", 0.4995, 0.3293, 0.4664], ["Ga", 0.6685, 0.6697, 0.465], ["Ga", 0.8328, 0.0017, 0.4685], ["Ga", 0.6673, 0.1669, 0.4688], ["Ga", 0.8341, 0.4971, 0.4669], ["Ga", 0.0034, 0.8366, 0.4674], ["Ga", 0.0011, 0.3339, 0.4686], ["N", 0.0, 0.5, 0.4557], ["N", 0.1667, 0.8333, 0.4557], ["N", 0.0, 0.0, 0.4557], ["N", 0.1667, 0.3333, 0.4557], ["N", 0.3333, 0.6667, 0.4557], ["N", 0.3333, 0.1667, 0.4557], ["N", 0.5, 0.5, 0.4557], ["N", 0.6667, 0.8333, 0.4557], ["N", 0.5, 0.0, 0.4557], ["N", 0.6667, 0.3333, 0.4557], ["N", 0.8333, 0.6667, 0.4557], ["N", 0.8333, 0.1667, 0.4557], ["Ga", 0.0, 0.5, 0.4197], ["Ga", 0.1667, 0.8333, 0.4197], ["Ga", 0.0, 0.0, 0.4197], ["Ga", 0.1667, 0.3333, 0.4197], ["Ga", 0.3333, 0.6667, 0.4197], ["Ga", 0.3333, 0.1667, 0.4197], ["Ga", 0.5, 0.5, 0.4197], ["Ga", 0.6667, 0.8333, 0.4197], ["Ga", 0.5, 0.0, 0.4197], ["Ga", 0.6667, 0.3333, 0.4197], ["Ga", 0.8333, 0.6667, 0.4197], ["Ga", 0.8333, 0.1667, 0.4197], ["N", 0.1667, 0.6667, 0.408], ["N", 0.3333, 1.0, 0.408], ["N", 0.1667, 0.1667, 0.408], ["N", 0.3333, 0.5, 0.408], ["N", 0.5, 0.8333, 0.408], ["N", 0.5, 0.3333, 0.408], ["N", 0.6667, 0.6667, 0.408], ["N", 0.8333, 1.0, 0.408], ["N", 0.6667, 0.1667, 0.408], ["N", 0.8333, 0.5, 0.408], ["N", 0.0, 0.8333, 0.408], ["N", 1.0, 0.3333, 0.408], ["Ga", 0.1667, 0.6667, 0.3721], ["Ga", 0.3333, 1.0, 0.3721], ["Ga", 0.1667, 0.1667, 0.3721], ["Ga", 0.3333, 0.5, 0.3721], ["Ga", 0.5, 0.8333, 0.3721], ["Ga", 0.5, 0.3333, 0.3721], ["Ga", 0.6667, 0.6667, 0.3721], ["Ga", 0.8333, 1.0, 0.3721], ["Ga", 0.6667, 0.1667, 0.3721], ["Ga", 0.8333, 0.5, 0.3721], ["Ga", 0.0, 0.8333, 0.3721], ["Ga", 1.0, 0.3333, 0.3721], ["N", 0.0, 0.5, 0.3603], ["N", 0.1667, 0.8333, 0.3603], ["N", 0.0, 0.0, 0.3603], ["N", 0.1667, 0.3333, 0.3603], ["N", 0.3333, 0.6667, 0.3603], ["N", 0.3333, 0.1667, 0.3603], ["N", 0.5, 0.5, 0.3603], ["N", 0.6667, 0.8333, 0.3603], ["N", 0.5, 0.0, 0.3603], ["N", 0.6667, 0.3333, 0.3603], ["N", 0.8333, 0.6667, 0.3603], ["N", 0.8333, 0.1667, 0.3603], ["Ga", 0.0, 0.5, 0.3244], ["Ga", 0.1667, 0.8333, 0.3244], ["Ga", 0.0, 0.0, 0.3244], ["Ga", 0.1667, 0.3333, 0.3244], ["Ga", 0.3333, 0.6667, 0.3244], ["Ga", 0.3333, 0.1667, 0.3244], ["Ga", 0.5, 0.5, 0.3244], ["Ga", 0.6667, 0.8333, 0.3244], ["Ga", 0.5, 0.0, 0.3244], ["Ga", 0.6667, 0.3333, 0.3244], ["Ga", 0.8333, 0.6667, 0.3244], ["Ga", 0.8333, 0.1667, 0.3244], ["N", 0.1667, 0.6667, 0.3126], ["N", 0.3333, 1.0, 0.3126], ["N", 0.1667, 0.1667, 0.3126], ["N", 0.3333, 0.5, 0.3126], ["N", 0.5, 0.8333, 0.3126], ["N", 0.5, 0.3333, 0.3126], ["N", 0.6667, 0.6667, 0.3126], ["N", 0.8333, 1.0, 0.3126], ["N", 0.6667, 0.1667, 0.3126], ["N", 0.8333, 0.5, 0.3126], ["N", 0.0, 0.8333, 0.3126], ["N", 1.0, 0.3333, 0.3126], ["H", 0.3333, 1.0, 0.2939], ["H", 0.1667, 0.1667, 0.2939], ["H", 0.3333, 0.5, 0.2939], ["H", 0.5, 0.8333, 0.2939], ["H", 0.6667, 0.6667, 0.2939], ["H", 0.6667, 0.1667, 0.2939], ["H", 0.8333, 0.5, 0.2939], ["H", 0.0, 0.8333, 0.2939], ["H", 1.0, 0.3333, 0.2939], ["Ga", 0.0003, 0.4945, 0.9974], ["Ga", 0.1665, 0.8282, 0.9976], ["Ga", 0.0007, 0.0033, 0.9977], ["Ga", 0.1826, 0.3401, 0.998], ["Ga", 0.3338, 0.6643, 0.0019], ["Ga", 0.3275, 0.1598, 0.0071], ["Ga", 0.5157, 0.4914, 0.0005], ["Ga", 0.6622, 0.8284, 0.002], ["Ga", 0.5025, 0.0003, 0.0001], ["Ga", 0.6596, 0.3464, 0.0003], ["Ga", 0.8391, 0.6787, 0.9971], ["Ga", 0.8319, 0.1643, 0.9965], ["N", 0.1648, 0.6613, 0.0113], ["N", 0.3341, 0.9954, 0.0114], ["N", 0.1653, 0.1679, 0.012], ["N", 0.3485, 0.504, 0.0116], ["N", 0.4991, 0.835, 0.0134], ["N", 0.4912, 0.3226, 0.0155], ["N", 0.6705, 0.6664, 0.012], ["N", 0.8301, 0.9985, 0.0109], ["N", 0.6672, 0.1749, 0.0093], ["N", 0.8371, 0.5055, 0.0101], ["N", 0.0065, 0.8396, 0.0111], ["N", 0.0043, 0.3289, 0.0098], ["Ga", 0.1653, 0.6655, 0.0471], ["Ga", 0.3331, 0.9969, 0.0481], ["Ga", 0.164, 0.1669, 0.0481], ["Ga", 0.3353, 0.5, 0.0474], ["Ga", 0.5, 0.8333, 0.0485], ["Ga", 0.5003, 0.3334, 0.05], ["Ga", 0.668, 0.6666, 0.0477], ["Ga", 0.8337, 0.0007, 0.0469], ["Ga", 0.6678, 0.1684, 0.0466], ["Ga", 0.8354, 0.5022, 0.0465], ["Ga", 0.0006, 0.8342, 0.0466], ["Ga", 0.0004, 0.3328, 0.0461], ["N", 0.0, 0.5, 0.0594], ["N", 0.1667, 0.8333, 0.0594], ["N", 0.0, 0.0, 0.0594], ["N", 0.1667, 0.3333, 0.0594], ["N", 0.3333, 0.6667, 0.0594], ["N", 0.3333, 0.1667, 0.0594], ["N", 0.5, 0.5, 0.0594], ["N", 0.6667, 0.8333, 0.0594], ["N", 0.5, 0.0, 0.0594], ["N", 0.6667, 0.3333, 0.0594], ["N", 0.8333, 0.6667, 0.0594], ["N", 0.8333, 0.1667, 0.0594], ["Ga", 0.0, 0.5, 0.0954], ["Ga", 0.1667, 0.8333, 0.0954], ["Ga", 0.0, 0.0, 0.0954], ["Ga", 0.1667, 0.3333, 0.0954], ["Ga", 0.3333, 0.6667, 0.0954], ["Ga", 0.3333, 0.1667, 0.0954], ["Ga", 0.5, 0.5, 0.0954], ["Ga", 0.6667, 0.8333, 0.0954], ["Ga", 0.5, 0.0, 0.0954], ["Ga", 0.6667, 0.3333, 0.0954], ["Ga", 0.8333, 0.6667, 0.0954], ["Ga", 0.8333, 0.1667, 0.0954], ["N", 0.1667, 0.6667, 0.1071], ["N", 0.3333, 1.0, 0.1071], ["N", 0.1667, 0.1667, 0.1071], ["N", 0.3333, 0.5, 0.1071], ["N", 0.5, 0.8333, 0.1071], ["N", 0.5, 0.3333, 0.1071], ["N", 0.6667, 0.6667, 0.1071], ["N", 0.8333, 1.0, 0.1071], ["N", 0.6667, 0.1667, 0.1071], ["N", 0.8333, 0.5, 0.1071], ["N", 0.0, 0.8333, 0.1071], ["N", 1.0, 0.3333, 0.1071], ["Ga", 0.1667, 0.6667, 0.143], ["Ga", 0.3333, 1.0, 0.143], ["Ga", 0.1667, 0.1667, 0.143], ["Ga", 0.3333, 0.5, 0.143], ["Ga", 0.5, 0.8333, 0.143], ["Ga", 0.5, 0.3333, 0.143], ["Ga", 0.6667, 0.6667, 0.143], ["Ga", 0.8333, 1.0, 0.143], ["Ga", 0.6667, 0.1667, 0.143], ["Ga", 0.8333, 0.5, 0.143], ["Ga", 0.0, 0.8333, 0.143], ["Ga", 1.0, 0.3333, 0.143], ["N", 0.0, 0.5, 0.1548], ["N", 0.1667, 0.8333, 0.1548], ["N", 0.0, 0.0, 0.1548], ["N", 0.1667, 0.3333, 0.1548], ["N", 0.3333, 0.6667, 0.1548], ["N", 0.3333, 0.1667, 0.1548], ["N", 0.5, 0.5, 0.1548], ["N", 0.6667, 0.8333, 0.1548], ["N", 0.5, 0.0, 0.1548], ["N", 0.6667, 0.3333, 0.1548], ["N", 0.8333, 0.6667, 0.1548], ["N", 0.8333, 0.1667, 0.1548], ["Ga", 0.0, 0.5, 0.1907], ["Ga", 0.1667, 0.8333, 0.1907], ["Ga", 0.0, 0.0, 0.1907], ["Ga", 0.1667, 0.3333, 0.1907], ["Ga", 0.3333, 0.6667, 0.1907], ["Ga", 0.3333, 0.1667, 0.1907], ["Ga", 0.5, 0.5, 0.1907], ["Ga", 0.6667, 0.8333, 0.1907], ["Ga", 0.5, 0.0, 0.1907], ["Ga", 0.6667, 0.3333, 0.1907], ["Ga", 0.8333, 0.6667, 0.1907], ["Ga", 0.8333, 0.1667, 0.1907], ["N", 0.1667, 0.6667, 0.2025], ["N", 0.3333, 1.0, 0.2025], ["N", 0.1667, 0.1667, 0.2025], ["N", 0.3333, 0.5, 0.2025], ["N", 0.5, 0.8333, 0.2025], ["N", 0.5, 0.3333, 0.2025], ["N", 0.6667, 0.6667, 0.2025], ["N", 0.8333, 1.0, 0.2025], ["N", 0.6667, 0.1667, 0.2025], ["N", 0.8333, 0.5, 0.2025], ["N", 0.0, 0.8333, 0.2025], ["N", 1.0, 0.3333, 0.2025], ["H", 0.3333, 1.0, 0.2212], ["H", 0.1667, 0.1667, 0.2212], ["H", 0.3333, 0.5, 0.2212], ["H", 0.5, 0.8333, 0.2212], ["H", 0.6667, 0.6667, 0.2212], ["H", 0.6667, 0.1667, 0.2212], ["H", 0.8333, 0.5, 0.2212], ["H", 0.0, 0.8333, 0.2212], ["H", 1.0, 0.3333, 0.2212], ["O", 0.0972, 0.2267, 0.6014], ["Ca", 0.9133, 0.4402, 0.8962], ["O", 0.2466, 0.0287, 0.638], ["O", 0.8229, 0.178, 0.7621], ["Ca", 0.0318, 0.2932, 0.9474], ["O", 0.4982, 0.4442, 0.7031], ["O", 0.0043, 0.5631, 0.8058], ["O", 0.7006, 0.3312, 0.9185], ["O", 0.6603, 0.4095, 0.5474], ["Ca", 0.7669, 0.2362, 0.6703], ["O", 0.2727, 0.2607, 0.7733], ["Ca", 0.8893, 0.8193, 0.6673], ["O", 0.9934, 0.4792, 0.9638], ["Ca", 0.9974, 0.1719, 0.6998], ["Ca", 0.0649, 0.9065, 0.7228], ["O", 0.1987, 0.3112, 0.8421], ["Ca", 0.3214, 0.3355, 0.6161], ["Ca", 0.1699, 0.1119, 0.5679], ["O", 0.7393, 0.5925, 0.8116], ["O", 0.2634, 0.1207, 0.7016], ["O", 0.0179, 0.7351, 0.7523], ["B", 0.2174, 0.0293, 0.6134], ["Ca", 0.3116, 0.6226, 0.6202], ["Ca", 0.4903, 0.7438, 0.5706], ["O", 0.4365, 0.6324, 0.8607], ["O", 0.7322, 0.3819, 0.6976], ["Ca", 0.9472, 0.5634, 0.6274], ["O", 0.9902, 0.4203, 0.6668], ["Ca", 0.7527, 0.9985, 0.7364], ["O", 0.8692, 0.2201, 0.5514], ["O", 0.3712, 0.8107, 0.5971], ["O", 0.2318, 0.3268, 0.5481], ["Ca", 0.7003, 0.5361, 0.7227], ["O", 0.8494, 0.7208, 0.9645], ["Ca", 0.6583, 0.1239, 0.9348], ["Ca", 0.0463, 0.8782, 0.9436], ["O", 0.9751, 0.6419, 0.9195], ["O", 0.8165, 0.1452, 0.963], ["O", 0.6707, 0.7748, 0.5472], ["Ca", 0.0883, 0.3751, 0.569], ["O", 0.9901, 0.0603, 0.6629], ["Ca", 0.7725, 0.0028, 0.5653], ["Ca", 0.4627, 0.4023, 0.5597], ["O", 0.005, 0.2984, 0.9067], ["O", 0.7764, 0.8623, 0.5958], ["O", 0.7813, 0.1315, 0.7057], ["Ca", 0.1961, 0.5239, 0.7433], ["O", 0.7452, 0.5393, 0.8705], ["O", 0.6698, 0.7337, 0.6502], ["O", 0.5263, 0.0715, 0.6615], ["Ca", 0.4239, 0.5469, 0.9447], ["O", 0.4619, 0.3296, 0.6497], ["Ca", 0.2074, 0.1633, 0.8113], ["Ca", 0.5874, 0.8986, 0.6472], ["Ca", 0.9529, 0.5789, 0.6894], ["O", 0.6857, 0.9718, 0.912], ["Ca", 0.1688, 0.6566, 0.9408], ["O", 0.7887, 0.1121, 0.6294], ["Ca", 0.3215, 0.3115, 0.7271], ["Ca", 0.5699, 0.4033, 0.8965], ["O", 0.966, 0.0352, 0.7332], ["O", 0.0271, 0.9828, 0.7958], ["Ca", 0.8943, 0.08, 0.8935], ["Ca", 0.1656, 0.6893, 0.573], ["O", 0.5068, 0.9551, 0.9663], ["O", 0.6807, 0.407, 0.7588], ["Ca", 0.8817, 0.5399, 0.8397], ["Ca", 0.5172, 0.7377, 0.8966], ["O", 0.6395, 0.1374, 0.5986], ["O", 0.2378, 0.3761, 0.9661], ["Ca", 0.778, 0.2931, 0.7309], ["Ca", 0.1477, 0.4928, 0.8244], ["Ca", 0.8307, 0.7034, 0.9009], ["B", 0.0429, 0.6468, 0.7387], ["Ca", 0.0255, 0.3248, 0.6319], ["O", 0.0916, 0.9472, 0.6025], ["O", 0.6061, 0.4371, 0.975], ["O", 0.6019, 0.6004, 0.9151], ["O", 0.3767, 0.1728, 0.5491], ["O", 0.7777, 0.3197, 0.6264], ["O", 0.932, 0.9259, 0.912], ["Ca", 0.2214, 0.178, 0.6643], ["Ca", 0.5578, 0.4483, 0.7871], ["O", 0.0325, 0.7263, 0.6579], ["O", 0.3625, 0.7018, 0.9675], ["O", 0.9675, 0.9924, 0.5496], ["O", 0.0118, 0.0356, 0.9651], ["O", 0.9943, 0.5135, 0.5509], ["Ca", 0.0088, 0.1379, 0.7701], ["Ca", 0.2227, 0.4625, 0.8808], ["Ca", 0.9394, 0.0202, 0.6198], ["O", 0.8342, 0.5976, 0.5963], ["O", 0.3648, 0.7262, 0.658], ["O", 0.1847, 0.8319, 0.9649], ["B", 0.4908, 0.8234, 0.9664], ["O", 0.1393, 0.6898, 0.7195], ["Ca", 0.8023, 0.398, 0.574], ["O", 0.2987, 0.6279, 0.5493], ["Ca", 0.5041, 0.1823, 0.6291], ["O", 0.875, 0.7272, 0.7039], ["O", 0.0349, 0.484, 0.8591], ["O", 0.9765, 0.5025, 0.7436], ["B", 0.3368, 0.345, 0.8461], ["O", 0.5489, 0.967, 0.5488], ["O", 0.1574, 0.3902, 0.7824], ["Ca", 0.2739, 0.8718, 0.6606], ["Ca", 0.4947, 0.5313, 0.6663], ["Ca", 0.6751, 0.6524, 0.6116], ["O", 0.1775, 0.3848, 0.7134], ["Ca", 0.5016, 0.251, 0.6868], ["Ca", 0.7997, 0.9235, 0.9451], ["Ca", 0.2069, 0.5217, 0.6792], ["O", 0.4186, 0.3623, 0.8248], ["O", 0.3115, 0.5992, 0.9163], ["O", 0.1579, 0.8589, 0.5518], ["B", 0.2747, 0.3876, 0.7738], ["Ca", 0.8061, 0.509, 0.9483], ["Ca", 0.9474, 0.7483, 0.7914], ["Ca", 0.5876, 0.567, 0.8455], ["O", 0.3926, 0.3576, 0.8688], ["B", 0.7364, 0.1871, 0.6171], ["O", 0.3835, 0.5002, 0.7624], ["Ca", 0.4278, 0.0213, 0.5739], ["Ca", 0.9136, 0.7975, 0.5722], ["O", 0.0905, 0.5103, 0.6051], ["Ca", 0.8647, 0.4034, 0.7792], ["O", 0.6038, 0.8006, 0.968], ["O", 0.4526, 0.5338, 0.5957], ["O", 0.3302, 0.1349, 0.5998], ["O", 0.2527, 0.4119, 0.649]]}, "structure_after_r2scan": {"lattice_angstrom": [[9.567, 5.524, 0.0], [-9.567, 5.524, 0.0], [0.0, 0.0, 54.471]], "sites_fractional": [["Ga", 0.0022, 0.5042, 0.5178], ["Ga", 0.1685, 0.8403, 0.5183], ["Ga", 0.9884, 0.9988, 0.5162], ["Ga", 0.1744, 0.3295, 0.5167], ["Ga", 0.327, 0.6642, 0.5167], ["Ga", 0.3361, 0.1618, 0.5164], ["Ga", 0.5016, 0.5015, 0.5058], ["Ga", 0.6624, 0.8256, 0.5156], ["Ga", 0.5085, 0.9959, 0.5171], ["Ga", 0.6617, 0.3423, 0.5165], ["Ga", 0.8339, 0.6624, 0.5087], ["Ga", 0.8386, 0.1827, 0.5176], ["N", 0.164, 0.6716, 0.5044], ["N", 0.3396, 0.9981, 0.5044], ["N", 0.1651, 0.1588, 0.5042], ["N", 0.3329, 0.5004, 0.503], ["N", 0.4971, 0.8258, 0.5034], ["N", 0.4946, 0.3305, 0.5019], ["N", 0.6703, 0.6665, 0.5009], ["N", 0.8247, 0.004, 0.5042], ["N", 0.6672, 0.175, 0.5051], ["N", 0.8349, 0.4969, 0.5027], ["N", 0.9983, 0.835, 0.5041], ["N", 0.0105, 0.3406, 0.5047], ["Ga", 0.1657, 0.6677, 0.4687], ["Ga", 0.3345, 0.999, 0.4686], ["Ga", 0.1667, 0.1657, 0.4683], ["Ga", 0.3294, 0.5002, 0.4669], ["Ga", 0.4989, 0.8324, 0.468], ["Ga", 0.4991, 0.3295, 0.4664], ["Ga", 0.6683, 0.6694, 0.4652], ["Ga", 0.8321, 0.0016, 0.4684], ["Ga", 0.6667, 0.167, 0.4688], ["Ga", 0.834, 0.4972, 0.467], ["Ga", 0.0028, 0.8362, 0.4675], ["Ga", 0.0012, 0.3343, 0.4686], ["N", 0.0, 0.5, 0.4557], ["N", 0.1667, 0.8333, 0.4557], ["N", 0.0, 0.0, 0.4557], ["N", 0.1667, 0.3333, 0.4557], ["N", 0.3333, 0.6667, 0.4557], ["N", 0.3333, 0.1667, 0.4557], ["N", 0.5, 0.5, 0.4557], ["N", 0.6667, 0.8333, 0.4557], ["N", 0.5, 0.0, 0.4557], ["N", 0.6667, 0.3333, 0.4557], ["N", 0.8333, 0.6667, 0.4557], ["N", 0.8333, 0.1667, 0.4557], ["Ga", 0.0, 0.5, 0.4197], ["Ga", 0.1667, 0.8333, 0.4197], ["Ga", 0.0, 0.0, 0.4197], ["Ga", 0.1667, 0.3333, 0.4197], ["Ga", 0.3333, 0.6667, 0.4197], ["Ga", 0.3333, 0.1667, 0.4197], ["Ga", 0.5, 0.5, 0.4197], ["Ga", 0.6667, 0.8333, 0.4197], ["Ga", 0.5, 0.0, 0.4197], ["Ga", 0.6667, 0.3333, 0.4197], ["Ga", 0.8333, 0.6667, 0.4197], ["Ga", 0.8333, 0.1667, 0.4197], ["N", 0.1667, 0.6667, 0.408], ["N", 0.3333, 1.0, 0.408], ["N", 0.1667, 0.1667, 0.408], ["N", 0.3333, 0.5, 0.408], ["N", 0.5, 0.8333, 0.408], ["N", 0.5, 0.3333, 0.408], ["N", 0.6667, 0.6667, 0.408], ["N", 0.8333, 1.0, 0.408], ["N", 0.6667, 0.1667, 0.408], ["N", 0.8333, 0.5, 0.408], ["N", 0.0, 0.8333, 0.408], ["N", 1.0, 0.3333, 0.408], ["Ga", 0.1667, 0.6667, 0.3721], ["Ga", 0.3333, 1.0, 0.3721], ["Ga", 0.1667, 0.1667, 0.3721], ["Ga", 0.3333, 0.5, 0.3721], ["Ga", 0.5, 0.8333, 0.3721], ["Ga", 0.5, 0.3333, 0.3721], ["Ga", 0.6667, 0.6667, 0.3721], ["Ga", 0.8333, 1.0, 0.3721], ["Ga", 0.6667, 0.1667, 0.3721], ["Ga", 0.8333, 0.5, 0.3721], ["Ga", 0.0, 0.8333, 0.3721], ["Ga", 1.0, 0.3333, 0.3721], ["N", 0.0, 0.5, 0.3603], ["N", 0.1667, 0.8333, 0.3603], ["N", 0.0, 0.0, 0.3603], ["N", 0.1667, 0.3333, 0.3603], ["N", 0.3333, 0.6667, 0.3603], ["N", 0.3333, 0.1667, 0.3603], ["N", 0.5, 0.5, 0.3603], ["N", 0.6667, 0.8333, 0.3603], ["N", 0.5, 0.0, 0.3603], ["N", 0.6667, 0.3333, 0.3603], ["N", 0.8333, 0.6667, 0.3603], ["N", 0.8333, 0.1667, 0.3603], ["Ga", 0.0, 0.5, 0.3244], ["Ga", 0.1667, 0.8333, 0.3244], ["Ga", 0.0, 0.0, 0.3244], ["Ga", 0.1667, 0.3333, 0.3244], ["Ga", 0.3333, 0.6667, 0.3244], ["Ga", 0.3333, 0.1667, 0.3244], ["Ga", 0.5, 0.5, 0.3244], ["Ga", 0.6667, 0.8333, 0.3244], ["Ga", 0.5, 0.0, 0.3244], ["Ga", 0.6667, 0.3333, 0.3244], ["Ga", 0.8333, 0.6667, 0.3244], ["Ga", 0.8333, 0.1667, 0.3244], ["N", 0.1667, 0.6667, 0.3126], ["N", 0.3333, 1.0, 0.3126], ["N", 0.1667, 0.1667, 0.3126], ["N", 0.3333, 0.5, 0.3126], ["N", 0.5, 0.8333, 0.3126], ["N", 0.5, 0.3333, 0.3126], ["N", 0.6667, 0.6667, 0.3126], ["N", 0.8333, 1.0, 0.3126], ["N", 0.6667, 0.1667, 0.3126], ["N", 0.8333, 0.5, 0.3126], ["N", 0.0, 0.8333, 0.3126], ["N", 1.0, 0.3333, 0.3126], ["H", 0.3333, 1.0, 0.2939], ["H", 0.1667, 0.1667, 0.2939], ["H", 0.3333, 0.5, 0.2939], ["H", 0.5, 0.8333, 0.2939], ["H", 0.6667, 0.6667, 0.2939], ["H", 0.6667, 0.1667, 0.2939], ["H", 0.8333, 0.5, 0.2939], ["H", 0.0, 0.8333, 0.2939], ["H", 1.0, 0.3333, 0.2939], ["Ga", 0.9984, 0.4946, 0.9974], ["Ga", 0.1656, 0.8295, 0.9975], ["Ga", 0.0002, 0.0041, 0.9975], ["Ga", 0.1818, 0.3403, 0.9981], ["Ga", 0.3324, 0.6648, 0.0021], ["Ga", 0.3279, 0.1614, 0.0071], ["Ga", 0.5146, 0.4911, 0.0004], ["Ga", 0.6606, 0.8279, 0.002], ["Ga", 0.5019, 0.0009, 0.0002], ["Ga", 0.6587, 0.3463, 0.0004], ["Ga", 0.8383, 0.6796, 0.9972], ["Ga", 0.8305, 0.1643, 0.9966], ["N", 0.1636, 0.6619, 0.0112], ["N", 0.3335, 0.9961, 0.0113], ["N", 0.1649, 0.1683, 0.0119], ["N", 0.3477, 0.5045, 0.0115], ["N", 0.4983, 0.8352, 0.0134], ["N", 0.4914, 0.3237, 0.0156], ["N", 0.669, 0.6663, 0.0119], ["N", 0.8289, 0.9982, 0.0108], ["N", 0.6665, 0.175, 0.0094], ["N", 0.8359, 0.5059, 0.0102], ["N", 0.0058, 0.8404, 0.011], ["N", 0.0035, 0.3293, 0.0097], ["Ga", 0.1649, 0.6656, 0.0471], ["Ga", 0.3329, 0.997, 0.048], ["Ga", 0.1637, 0.1668, 0.048], ["Ga", 0.3353, 0.5001, 0.0474], ["Ga", 0.4999, 0.8334, 0.0485], ["Ga", 0.5003, 0.3336, 0.0501], ["Ga", 0.6679, 0.6667, 0.0476], ["Ga", 0.8335, 0.0006, 0.0468], ["Ga", 0.6677, 0.1685, 0.0466], ["Ga", 0.8352, 0.5024, 0.0465], ["Ga", 0.0005, 0.8343, 0.0465], ["Ga", 0.0003, 0.3329, 0.0461], ["N", 0.0, 0.5, 0.0594], ["N", 0.1667, 0.8333, 0.0594], ["N", 0.0, 0.0, 0.0594], ["N", 0.1667, 0.3333, 0.0594], ["N", 0.3333, 0.6667, 0.0594], ["N", 0.3333, 0.1667, 0.0594], ["N", 0.5, 0.5, 0.0594], ["N", 0.6667, 0.8333, 0.0594], ["N", 0.5, 0.0, 0.0594], ["N", 0.6667, 0.3333, 0.0594], ["N", 0.8333, 0.6667, 0.0594], ["N", 0.8333, 0.1667, 0.0594], ["Ga", 0.0, 0.5, 0.0954], ["Ga", 0.1667, 0.8333, 0.0954], ["Ga", 0.0, 0.0, 0.0954], ["Ga", 0.1667, 0.3333, 0.0954], ["Ga", 0.3333, 0.6667, 0.0954], ["Ga", 0.3333, 0.1667, 0.0954], ["Ga", 0.5, 0.5, 0.0954], ["Ga", 0.6667, 0.8333, 0.0954], ["Ga", 0.5, 0.0, 0.0954], ["Ga", 0.6667, 0.3333, 0.0954], ["Ga", 0.8333, 0.6667, 0.0954], ["Ga", 0.8333, 0.1667, 0.0954], ["N", 0.1667, 0.6667, 0.1071], ["N", 0.3333, 1.0, 0.1071], ["N", 0.1667, 0.1667, 0.1071], ["N", 0.3333, 0.5, 0.1071], ["N", 0.5, 0.8333, 0.1071], ["N", 0.5, 0.3333, 0.1071], ["N", 0.6667, 0.6667, 0.1071], ["N", 0.8333, 1.0, 0.1071], ["N", 0.6667, 0.1667, 0.1071], ["N", 0.8333, 0.5, 0.1071], ["N", 0.0, 0.8333, 0.1071], ["N", 1.0, 0.3333, 0.1071], ["Ga", 0.1667, 0.6667, 0.143], ["Ga", 0.3333, 1.0, 0.143], ["Ga", 0.1667, 0.1667, 0.143], ["Ga", 0.3333, 0.5, 0.143], ["Ga", 0.5, 0.8333, 0.143], ["Ga", 0.5, 0.3333, 0.143], ["Ga", 0.6667, 0.6667, 0.143], ["Ga", 0.8333, 1.0, 0.143], ["Ga", 0.6667, 0.1667, 0.143], ["Ga", 0.8333, 0.5, 0.143], ["Ga", 0.0, 0.8333, 0.143], ["Ga", 1.0, 0.3333, 0.143], ["N", 0.0, 0.5, 0.1548], ["N", 0.1667, 0.8333, 0.1548], ["N", 0.0, 0.0, 0.1548], ["N", 0.1667, 0.3333, 0.1548], ["N", 0.3333, 0.6667, 0.1548], ["N", 0.3333, 0.1667, 0.1548], ["N", 0.5, 0.5, 0.1548], ["N", 0.6667, 0.8333, 0.1548], ["N", 0.5, 0.0, 0.1548], ["N", 0.6667, 0.3333, 0.1548], ["N", 0.8333, 0.6667, 0.1548], ["N", 0.8333, 0.1667, 0.1548], ["Ga", 0.0, 0.5, 0.1907], ["Ga", 0.1667, 0.8333, 0.1907], ["Ga", 0.0, 0.0, 0.1907], ["Ga", 0.1667, 0.3333, 0.1907], ["Ga", 0.3333, 0.6667, 0.1907], ["Ga", 0.3333, 0.1667, 0.1907], ["Ga", 0.5, 0.5, 0.1907], ["Ga", 0.6667, 0.8333, 0.1907], ["Ga", 0.5, 0.0, 0.1907], ["Ga", 0.6667, 0.3333, 0.1907], ["Ga", 0.8333, 0.6667, 0.1907], ["Ga", 0.8333, 0.1667, 0.1907], ["N", 0.1667, 0.6667, 0.2025], ["N", 0.3333, 1.0, 0.2025], ["N", 0.1667, 0.1667, 0.2025], ["N", 0.3333, 0.5, 0.2025], ["N", 0.5, 0.8333, 0.2025], ["N", 0.5, 0.3333, 0.2025], ["N", 0.6667, 0.6667, 0.2025], ["N", 0.8333, 1.0, 0.2025], ["N", 0.6667, 0.1667, 0.2025], ["N", 0.8333, 0.5, 0.2025], ["N", 0.0, 0.8333, 0.2025], ["N", 1.0, 0.3333, 0.2025], ["H", 0.3333, 1.0, 0.2212], ["H", 0.1667, 0.1667, 0.2212], ["H", 0.3333, 0.5, 0.2212], ["H", 0.5, 0.8333, 0.2212], ["H", 0.6667, 0.6667, 0.2212], ["H", 0.6667, 0.1667, 0.2212], ["H", 0.8333, 0.5, 0.2212], ["H", 0.0, 0.8333, 0.2212], ["H", 1.0, 0.3333, 0.2212], ["O", 0.0659, 0.2266, 0.6038], ["Ca", 0.9064, 0.435, 0.897], ["O", 0.2096, 0.0096, 0.6388], ["O", 0.7923, 0.1746, 0.7622], ["Ca", 0.0289, 0.2915, 0.9477], ["O", 0.4601, 0.4294, 0.7038], ["O", 0.9724, 0.5487, 0.8058], ["O", 0.6932, 0.3316, 0.9181], ["O", 0.6523, 0.4198, 0.546], ["Ca", 0.7346, 0.2323, 0.6709], ["O", 0.2397, 0.2458, 0.7742], ["Ca", 0.8589, 0.8112, 0.6691], ["O", 0.9891, 0.479, 0.9638], ["Ca", 0.9619, 0.1814, 0.6991], ["Ca", 0.0289, 0.8999, 0.7241], ["O", 0.1738, 0.2998, 0.8438], ["Ca", 0.2928, 0.3326, 0.6167], ["Ca", 0.1559, 0.1011, 0.5673], ["O", 0.7056, 0.5729, 0.8104], ["O", 0.23, 0.1026, 0.7017], ["O", 0.9876, 0.7305, 0.7537], ["B", 0.1802, 0.0162, 0.6143], ["Ca", 0.2952, 0.6326, 0.6222], ["Ca", 0.4833, 0.7476, 0.5721], ["O", 0.4261, 0.6322, 0.8623], ["O", 0.6985, 0.3748, 0.6979], ["Ca", 0.929, 0.5784, 0.6254], ["O", 0.9662, 0.3872, 0.6742], ["Ca", 0.7224, 0.9927, 0.7369], ["O", 0.86, 0.2199, 0.5509], ["O", 0.3589, 0.8156, 0.597], ["O", 0.2161, 0.3231, 0.5494], ["Ca", 0.6636, 0.5243, 0.7232], ["O", 0.8449, 0.7196, 0.9646], ["Ca", 0.6524, 0.1251, 0.9351], ["Ca", 0.0385, 0.8748, 0.943], ["O", 0.9678, 0.6412, 0.9192], ["O", 0.8129, 0.1452, 0.9631], ["O", 0.6607, 0.7728, 0.5473], ["Ca", 0.0708, 0.3708, 0.5704], ["O", 0.9568, 0.0527, 0.6637], ["Ca", 0.7595, 0.0039, 0.5641], ["Ca", 0.4501, 0.4046, 0.5607], ["O", 0.0019, 0.2979, 0.9071], ["O", 0.7434, 0.8589, 0.5958], ["O", 0.7366, 0.1159, 0.7057], ["Ca", 0.1551, 0.5089, 0.7464], ["O", 0.7226, 0.542, 0.87], ["O", 0.6398, 0.7276, 0.652], ["O", 0.4905, 0.0638, 0.6643], ["Ca", 0.4198, 0.549, 0.9452], ["O", 0.4258, 0.3109, 0.6505], ["Ca", 0.1725, 0.1507, 0.8126], ["Ca", 0.5603, 0.8978, 0.6535], ["Ca", 0.9222, 0.5646, 0.6912], ["O", 0.6804, 0.9741, 0.9123], ["Ca", 0.1634, 0.6564, 0.9411], ["O", 0.7455, 0.1071, 0.6308], ["Ca", 0.2855, 0.2951, 0.7284], ["Ca", 0.5565, 0.4016, 0.897], ["O", 0.9365, 0.0358, 0.7334], ["O", 0.9898, 0.9728, 0.7969], ["Ca", 0.8886, 0.0804, 0.8936], ["Ca", 0.1602, 0.692, 0.5723], ["O", 0.504, 0.9561, 0.9663], ["O", 0.6359, 0.3864, 0.7578], ["Ca", 0.8492, 0.5248, 0.8399], ["Ca", 0.5104, 0.7402, 0.8973], ["O", 0.6221, 0.1697, 0.5999], ["O", 0.2354, 0.3745, 0.966], ["Ca", 0.7385, 0.2824, 0.7314], ["Ca", 0.1065, 0.4713, 0.8248], ["Ca", 0.8197, 0.7005, 0.9007], ["B", 0.0109, 0.642, 0.7398], ["Ca", 0.0039, 0.3334, 0.634], ["O", 0.054, 0.9391, 0.6032], ["O", 0.6031, 0.4339, 0.9748], ["O", 0.5929, 0.5995, 0.9157], ["O", 0.3698, 0.1778, 0.5495], ["O", 0.7836, 0.3362, 0.6283], ["O", 0.923, 0.9231, 0.9116], ["Ca", 0.187, 0.1634, 0.6648], ["Ca", 0.5178, 0.4276, 0.7873], ["O", 0.9989, 0.712, 0.6597], ["O", 0.3581, 0.7031, 0.9676], ["O", 0.9543, 0.9878, 0.5491], ["O", 0.0085, 0.0349, 0.9648], ["O", 0.9847, 0.5137, 0.5511], ["Ca", 0.9734, 0.1293, 0.7711], ["Ca", 0.2208, 0.458, 0.8823], ["Ca", 0.9023, 0.0188, 0.6209], ["O", 0.8002, 0.5941, 0.5959], ["O", 0.3343, 0.729, 0.6609], ["O", 0.1791, 0.8332, 0.9647], ["B", 0.487, 0.8241, 0.9665], ["O", 0.11, 0.6847, 0.7211], ["Ca", 0.7847, 0.4016, 0.574], ["O", 0.2962, 0.6328, 0.5495], ["Ca", 0.4588, 0.1562, 0.6304], ["O", 0.8423, 0.7162, 0.7054], ["O", 0.9967, 0.4667, 0.8584], ["O", 0.938, 0.4959, 0.7436], ["B", 0.3119, 0.3316, 0.8471], ["O", 0.5409, 0.971, 0.5494], ["O", 0.1231, 0.3729, 0.784], ["Ca", 0.2391, 0.867, 0.6656], ["Ca", 0.4672, 0.5149, 0.6667], ["Ca", 0.6479, 0.6519, 0.6132], ["O", 0.15, 0.3785, 0.7164], ["Ca", 0.4661, 0.235, 0.6883], ["Ca", 0.795, 0.9245, 0.9452], ["Ca", 0.1887, 0.5179, 0.6824], ["O", 0.3892, 0.3442, 0.8256], ["O", 0.305, 0.5993, 0.9168], ["O", 0.1648, 0.8684, 0.5515], ["B", 0.2414, 0.3726, 0.7752], ["Ca", 0.7995, 0.5086, 0.9484], ["Ca", 0.9148, 0.7409, 0.7924], ["Ca", 0.5613, 0.5577, 0.8453], ["O", 0.3727, 0.3518, 0.8697], ["B", 0.7169, 0.2012, 0.6186], ["O", 0.3497, 0.487, 0.7643], ["Ca", 0.4144, 0.0229, 0.5739], ["Ca", 0.8722, 0.7905, 0.572], ["O", 0.0772, 0.5211, 0.6064], ["Ca", 0.8232, 0.3971, 0.7794], ["O", 0.5992, 0.7999, 0.9679], ["O", 0.4314, 0.5318, 0.5967], ["O", 0.2951, 0.1223, 0.6009], ["O", 0.2343, 0.4178, 0.65]]}, "definitions": "The barrier for holes is the channel's valence edge less the insulator's, and that for electrons is the insulator's conduction edge less the channel's. By our own rule, the glass's valence edge passes over one filled level for every 20 anions, which in oxides usually puts it 0.2 to 0.7 eV under the highest, and with nitrogen can put it further. Its conduction edge passes over up to as many empty levels that are spread over fewer than ten atoms.", "run_times": ["r²SCAN and HSE06 on the channel's crystal (4 atoms): 11 s on 16 vCPUs (Intel Xeon).", "melt, quench and vibrations of the glass with PET-MAD, 6 runs (115 atoms): 970 to 2,468 s each on 4 vCPUs (AMD EPYC, Intel Xeon).", "r²SCAN relaxation of the glass in the DFT code, 6 runs (115 atoms): 126 to 881 s each on 16 vCPUs (AMD EPYC).", "levels of the glass in the DFT code, once with HSE06 and twice with dielectric-dependent PBE0, 6 runs (115 atoms): 357 to 658 s each on 16 vCPUs (AMD EPYC, Intel Xeon).", "melt and quench of the insulator on the channel with PET-MAD, 10 runs (298 atoms): 792 to 4,414 s each on 16 vCPUs (AMD EPYC, Intel Xeon).", "r²SCAN relaxation of the stack in the DFT code, 10 runs (388 atoms): 609 to 1,426 s each on 16 vCPUs (AMD EPYC, Intel Xeon)."]}